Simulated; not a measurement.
{"formula": "Cs2NaPa3S8", "space_group": "R3m", "property": "relaxed structure and formation energy", "method": {"name": "r²SCAN+rVV10", "program": "dft", "known_error": "On compounds of Pa to Cm in our tests, with or without rVV10, it missed over 50 measured formation enthalpies by 0.07 to 0.08 eV per atom and 147 volumes by 2.2% on average. Its competing phases and elements may have used any of our builds. Put on one zero, their energies agreed within 0.13 meV per atom in nine of ten, but about one magnetic run in fifty ended in another state."}, "notes": ["A learned potential took the relaxation's first steps, and DFT finished it. No distortion of lower symmetry was looked for, except any that an order of spins or orbitals brings, so the crystal may be unstable against one.", "The values with spin–orbit coupling rest on a further run, with no atom moved and the spins started along c. All the others leave it out. With Pa to Cm we haven't tested the coupling's effect on the formation energy against measurement, and it can differ much between functionals and between programs.", "The hull is built from a list of measured and predicted phases of these elements, in the same method. Most of those were relaxed by a learned potential and then loosely by DFT, which in a few left the potential's cell as it was.", "In our tests the cohesive energies of Th to Cm missed by up to 1 eV per atom.", "The states at the Fermi level are averaged over about 0.1 eV.", "A label such as Cs1 counts that element's sites, in the structure's order.", "The formation energy is relative to bcc Cs, bcc Na, tetragonal Pa and orthorhombic S₈.", "Our list of phases has no other structure of this formula, so none was compared.", "Few compounds of Pa have been made, so a missing competing phase is likelier than usual.", "A partly filled 5f shell has several states in r²SCAN, and a calculation can end in one that is up to 0.1 eV per atom above the lowest, with another gap and another ranking of the magnetic orders.", "The moments on protactinium are the spins alone, without the orbital moment, which opposes the spin and is usually as large or larger. The real moments on protactinium, and their order, may be quite different, or they may vanish.", "Protactinium has no stable isotope, so this crystal is radioactive.", "r²SCAN+rVV10 can give a metal moments that are too large, or that the real one lacks, and can choose the wrong order."], "caution": "Some of these results are doubtful; see the notes after them.", "values": {"formation_energy_eV_per_atom": -1.763, "energy_above_hull_meV_per_atom": 75, "cohesive_energy_eV_per_atom": 5.18, "band_gap_eV": 0.0, "states_at_fermi_level_per_eV_per_atom": 0.22, "unenhanced_sommerfeld_coefficient_mJ_per_K2_per_mol_of_atoms": 0.53, "density_g_per_cm3": 4.25, "volume_Å3_per_atom": 34.54, "magnetic_order": "ferromagnetic", "kind_of_order_is_decided_in_this_method": false, "net_moment_μB_per_formula_unit": 2.0, "formation_energy_with_spin_orbit_eV_per_atom": -1.772, "band_gap_with_spin_orbit_eV": 0.0, "states_at_fermi_level_with_spin_orbit_per_eV_per_atom": 0.31, "dimensions_of_bonding": 3, "is_polar": true, "nearest_neighbours_Å": {"Pa–S": 2.68, "Na–S": 2.82, "Cs–S": 3.32}, "neighbours": {"Cs1": "6 S (3 at 3.52 and 3 at 3.57 Å)", "Cs2": "4 S (1 at 3.32 and 3 at 3.40 Å) [CsS₄, with angles of 78 and 133°]", "Na": "6 S (3 at 2.82 and 3 at 2.98 Å) [NaS₆ octahedron, angles 82 to 102°]", "Pa": "6 S (2 at 2.68, 2 at 2.69 and 2 at 2.74 Å) [PaS₆ octahedron, angles 82 to 97°]", "S1": "3 Pa at 2.74 Å and 1 Cs at 3.32 Å", "S2": "3 Pa at 2.74 Å", "S3": "2 Pa at 2.69 Å (99° apart), 1 Na at 2.98 Å and 2 Cs at 3.40 and 3.57 Å", "S4": "2 Pa at 2.68 Å, 1 Na at 2.82 Å and 1 Cs at 3.52 Å"}, "shortest_distances_of_other_pairs_Å": {"Cs–Na": 3.97}, "lowest_mixture_of_other_formulas": [{"formula": "Cs2Pa2S5", "space_group": "Cmce", "share_of_atoms": 0.321, "formation_energy_eV_per_atom": -1.855, "structure_is_from": "OQMD"}, {"formula": "CsPa2S5", "space_group": "I4/mcm", "share_of_atoms": 0.286, "formation_energy_eV_per_atom": -1.886, "structure_is_by_analogy": true}, {"formula": "Na2PaS3", "space_group": "C2/m", "share_of_atoms": 0.214, "formation_energy_eV_per_atom": -1.742, "structure_is_by_analogy": true}, {"formula": "CsPaS3", "space_group": "Pm-3m", "share_of_atoms": 0.179, "formation_energy_eV_per_atom": -1.846, "structure_is_from": "Alexandria"}], "energy_above_that_mixture_meV_per_atom": 75}, "structure": {"cell": {"a": 8.126, "c": 25.367}, "sites": [["Cs", "3a", 0, 0, 0], ["Cs", "3a", 0, 0, 0.352], ["Na", "3a", 0, 0, 0.5086], ["Pa", "9b", 0.1651, 0.8349, 0.8328], ["S", "3a", 0, 0, 0.2209], ["S", "3a", 0, 0, 0.7754], ["S", "9b", 0.1569, 0.8431, 0.1104], ["S", "9b", 0.1802, 0.8198, 0.557]], "relaxed_in": "r²SCAN+rVV10", "before_relaxation": {"source": "a calculated one from the Alexandria database", "space_group": "R3m", "cell": {"a": 8.186, "c": 25.661}, "sites": [["Cs", "3a", 0, 0, 0], ["Cs", "3a", 0, 0, 0.3533], ["Na", "3a", 0, 0, 0.5096], ["Pa", "9b", 0.1653, 0.8347, 0.8331], ["S", "3a", 0, 0, 0.2206], ["S", "3a", 0, 0, 0.7773], ["S", "9b", 0.1555, 0.8445, 0.1113], ["S", "9b", 0.1818, 0.8182, 0.5563]]}}, "notes_on_the_results": {"notes": ["Through its 6 S, Na shares edges with 6 Pa. Through its 6 S, Pa shares edges with 2 Na and 4 Pa. That count leaves out Cs.", "The magnetic order is undecided, since an order that lay near or below parallel spins in rougher runs has no final run on this structure.", "A distortion to a lower symmetry strains the crystal by up to 0.6% and shifts atoms by up to 0.05 Å, which is averaged out in the structure that is given.", "Any gap is under 0.05 eV. Its Fermi level lies about 0.2 eV above a gap of about 2.0 eV, with 2 electrons between them for every 14 atoms. r²SCAN puts the filled 5f levels of protactinium too high and the empty ones too low, which can close a gap, and then makes its magnetic order unreliable.", "With spin–orbit coupling any gap is at most 0.05 eV."]}, "run_times": {"relaxation_and_ground_state": ["The learned potential PET-MAD, first guess at the structure, which DFT may not use (14 atoms): 23 s on 4 vCPUs (Intel Xeon).", "r²SCAN+rVV10 single point, 2 runs (14 atoms): 17 s (100 k-points, light settings) and 23 s (25 k-points, spin-polarised) on 4 vCPUs (AMD EPYC).", "r²SCAN+rVV10 single point, 12 runs (spin-polarised): from 15 s (14 atoms, 100 k-points, light settings) to 6.5 min (28 atoms, 64 k-points, light settings) on 16 vCPUs, summing to 18 min.", "r²SCAN+rVV10 relaxation, 4 runs (spin-polarised): from 22 s (14 atoms, 108 k-points, 6 steps) to 4.3 min (28 atoms, 50 k-points, 6 steps) on 16 vCPUs, summing to 12 min.", "r²SCAN+rVV10 single point, 4 runs (spin-polarised): from 34 s (14 atoms, 100 k-points, light settings) to 2.3 min (14 atoms, 200 k-points) on 16 vCPUs (Intel Xeon), summing to 5.2 min.", "r²SCAN+rVV10 single point with band energies, 4 runs (14 atoms, 180 k-points, spin-polarised): from 67 s (bands at 11 k-points) to 2.8 min (bands at 150 k-points) on 16 vCPUs (Intel Xeon), summing to 8.3 min.", "r²SCAN+rVV10 single point with density of states (14 atoms, 36 k-points, 288-point k-mesh for the density of states, spin-polarised): 2.6 min on 16 vCPUs (Intel Xeon).", "r²SCAN+rVV10+SOC single point with density of states (14 atoms, 36 k-points, 288-point k-mesh for the density of states): 15 min on 16 vCPUs (Intel Xeon).", "r²SCAN+rVV10+SOC single point with band energies (14 atoms, 36 k-points, bands at 14 k-points): 97 s on 16 vCPUs (Intel Xeon).", "Together these used 17 vCPU-hours."]}}